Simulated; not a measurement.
{"material": "amorphous Al₀.₅Zr₀.₅O₁.₅N₀.₁₇ on 4H-SiC", "family": "amorphous insulators on GaN and silicon carbide", "design": {"channel": "4H-SiC", "host": "Zr", "guest": "Al", "share": 0.5, "nitrogen": 0.1}, "what": "one periodic stack of amorphous Al₀.₅Zr₀.₅O₁.₅N₀.₁₇ and 4H-SiC(0001), with two interfaces", "formula": "Al20Zr20C120H24N8O70Si120", "method": "Quenched from the melt with the learned potential PET-MAD, and partly relaxed in r²SCAN with the channel's inner planes held. The barriers use this stack's line-up, HSE06 edges for the channel, and dielectric-dependent PBE0 edges for the vibrating glass. The channel is two mirrored halves, whose backs are capped with hydrogen and face each other across a gap.", "check_against_measurements": {"summary": "Barriers for holes were compared with 18 photoemission values from three groups, mostly of simple oxides on GaN. A change of insulator within one group's values was 0.63 eV off, against 1.03 eV for predicting no change, but among the metal oxides alone it was hardly better than predicting no change. Barriers for electrons failed the same check (1.6 eV off, no better than no change), and oxynitrides, the interface's own dipole and the other properties are unchecked.", "properties": {"barrier for holes": {"bar": "missed, with an error in a change of 0.63 eV, where 0.5 was allowed and predicting no change gives 1.03", "least_change_taken_as_resolved": "0.65 eV"}}, "failed": {"barrier for electrons": "an error in a change of 1.63 eV, against a bar of 0.50 and 1.60 for predicting no change"}}, "known_limit": "Against 12 measured cases on GaN and SiC, ten of this method's conduction edges were within about 0.8 eV, as often high as low. MgO's was about 3 eV too low, and that of an oxide of Al and Ti 1.5 eV too high. So a change in the barrier for electrons between insulators was no better than predicting none.", "caveats": ["By our own rule, a cell is partly crystallised if its cations' strongest Bragg peak is over half a perfect crystal's. Glassy ones have 0.15 to 0.4 of it, and some lie between.", "The hybrid's gaps of these glasses can miss those of real films by about 2 eV either way. Silica's is 9.9 eV against a measured 8.9 (Afanas'ev and Stesmans, 2000), and MgO's barriers on GaN are 2.3 eV for holes and 0.1 for electrons, against a measured 1.2 and 2.8 (Supardan and colleagues, 2019)."], "against_photoemission": "This very pair wasn't compared. In the check's Al₂O₃ on 4H-SiC, the insulator's conduction edge over the channel's valence edge is 0.82 eV below one group's measured value, and the barrier for holes is 0.71 eV above one group's measured value. In the check's Al₂Hf₂O₇ on 4H-SiC, the insulator's conduction edge over the channel's valence edge is 0.24 eV below one group's measured value, and the barrier for holes is 1.01 eV above one group's measured value. Nitrogen moves the valence edge, and this design may miss by another amount.", "quench_ps": 13.8, "partly_crystallised": false, "strongest_bragg_peak_of_the_cations": 0.301, "barriers_ev": {"electrons": 0.565, "holes": 1.664}, "r2scan_gap_at_one_k_point_ev": 2.671, "largest_force_left_ev_angstrom": 0.071, "structure_from_learned_potential": {"lattice_angstrom": [[9.228, 5.328, 0.0], [-9.228, 5.328, 0.0], [0.0, 0.0, 44.353]], "sites_fractional": [["Si", 0.9931, 0.4968, 0.6173], ["Si", 0.1674, 0.8322, 0.6172], ["Si", 0.0009, 0.002, 0.6185], ["Si", 0.1654, 0.3322, 0.6165], ["Si", 0.3308, 0.6628, 0.6152], ["Si", 0.333, 0.1652, 0.618], ["Si", 0.4925, 0.4989, 0.6202], ["Si", 0.6707, 0.8325, 0.6189], ["Si", 0.4984, 0.9948, 0.6173], ["Si", 0.6599, 0.329, 0.6162], ["Si", 0.8342, 0.6674, 0.6191], ["Si", 0.8344, 0.167, 0.6188], ["C", 0.1623, 0.663, 0.6033], ["C", 0.3342, 0.9986, 0.6036], ["C", 0.1667, 0.1655, 0.6037], ["C", 0.3305, 0.4973, 0.6025], ["C", 0.5013, 0.8314, 0.6034], ["C", 0.4964, 0.3341, 0.604], ["C", 0.6657, 0.6636, 0.6052], ["C", 0.8341, 0.0011, 0.6042], ["C", 0.6658, 0.163, 0.6041], ["C", 0.8285, 0.4989, 0.6037], ["C", 0.9999, 0.8339, 0.6044], ["C", 0.9974, 0.3325, 0.6036], ["Si", 0.1656, 0.6658, 0.5608], ["Si", 0.3336, 0.9998, 0.561], ["Si", 0.1667, 0.1662, 0.5611], ["Si", 0.3332, 0.4993, 0.5606], ["Si", 0.5008, 0.8333, 0.561], ["Si", 0.4991, 0.3341, 0.5614], ["Si", 0.6663, 0.6657, 0.5619], ["Si", 0.8334, 0.0004, 0.5615], ["Si", 0.6666, 0.1655, 0.5611], ["Si", 0.8323, 0.5003, 0.5611], ["Si", 0.9996, 0.8336, 0.5614], ["Si", 0.9993, 0.3331, 0.561], ["C", 0.1667, 0.5, 0.547], ["C", 0.3333, 0.8333, 0.547], ["C", 0.1667, 1.0, 0.547], ["C", 0.3333, 0.3333, 0.547], ["C", 0.5, 0.6667, 0.547], ["C", 0.5, 0.1667, 0.547], ["C", 0.6667, 0.5, 0.547], ["C", 0.8333, 0.8333, 0.547], ["C", 0.6667, 1.0, 0.547], ["C", 0.8333, 0.3333, 0.547], ["C", 0.0, 0.6667, 0.547], ["C", 0.0, 0.1667, 0.547], ["Si", 0.1667, 0.5, 0.5043], ["Si", 0.3333, 0.8333, 0.5043], ["Si", 0.1667, 1.0, 0.5043], ["Si", 0.3333, 0.3333, 0.5043], ["Si", 0.5, 0.6667, 0.5043], ["Si", 0.5, 0.1667, 0.5043], ["Si", 0.6667, 0.5, 0.5043], ["Si", 0.8333, 0.8333, 0.5043], ["Si", 0.6667, 1.0, 0.5043], ["Si", 0.8333, 0.3333, 0.5043], ["Si", 0.0, 0.6667, 0.5043], ["Si", 0.0, 0.1667, 0.5043], ["C", 0.1667, 0.6667, 0.4901], ["C", 0.3333, 0.0, 0.4901], ["C", 0.1667, 0.1667, 0.4901], ["C", 0.3333, 0.5, 0.4901], ["C", 0.5, 0.8333, 0.4901], ["C", 0.5, 0.3333, 0.4901], ["C", 0.6667, 0.6667, 0.4901], ["C", 0.8333, 0.0, 0.4901], ["C", 0.6667, 0.1667, 0.4901], ["C", 0.8333, 0.5, 0.4901], ["C", 0.0, 0.8333, 0.4901], ["C", 0.0, 0.3333, 0.4901], ["Si", 0.1667, 0.6667, 0.4476], ["Si", 0.3333, 0.0, 0.4476], ["Si", 0.1667, 0.1667, 0.4476], ["Si", 0.3333, 0.5, 0.4476], ["Si", 0.5, 0.8333, 0.4476], ["Si", 0.5, 0.3333, 0.4476], ["Si", 0.6667, 0.6667, 0.4476], ["Si", 0.8333, 0.0, 0.4476], ["Si", 0.6667, 0.1667, 0.4476], ["Si", 0.8333, 0.5, 0.4476], ["Si", 0.0, 0.8333, 0.4476], ["Si", 0.0, 0.3333, 0.4476], ["C", 1.0, 0.5, 0.4335], ["C", 0.1667, 0.8333, 0.4335], ["C", 0.0, 0.0, 0.4335], ["C", 0.1667, 0.3333, 0.4335], ["C", 0.3333, 0.6667, 0.4335], ["C", 0.3333, 0.1667, 0.4335], ["C", 0.5, 0.5, 0.4335], ["C", 0.6667, 0.8333, 0.4335], ["C", 0.5, 1.0, 0.4335], ["C", 0.6667, 0.3333, 0.4335], ["C", 0.8333, 0.6667, 0.4335], ["C", 0.8333, 0.1667, 0.4335], ["Si", 1.0, 0.5, 0.3908], ["Si", 0.1667, 0.8333, 0.3908], ["Si", 0.0, 0.0, 0.3908], ["Si", 0.1667, 0.3333, 0.3908], ["Si", 0.3333, 0.6667, 0.3908], ["Si", 0.3333, 0.1667, 0.3908], ["Si", 0.5, 0.5, 0.3908], ["Si", 0.6667, 0.8333, 0.3908], ["Si", 0.5, 1.0, 0.3908], ["Si", 0.6667, 0.3333, 0.3908], ["Si", 0.8333, 0.6667, 0.3908], ["Si", 0.8333, 0.1667, 0.3908], ["C", 0.1667, 0.6667, 0.3766], ["C", 0.3333, 0.0, 0.3766], ["C", 0.1667, 0.1667, 0.3766], ["C", 0.3333, 0.5, 0.3766], ["C", 0.5, 0.8333, 0.3766], ["C", 0.5, 0.3333, 0.3766], ["C", 0.6667, 0.6667, 0.3766], ["C", 0.8333, 0.0, 0.3766], ["C", 0.6667, 0.1667, 0.3766], ["C", 0.8333, 0.5, 0.3766], ["C", 0.0, 0.8333, 0.3766], ["C", 0.0, 0.3333, 0.3766], ["H", 0.1667, 0.6667, 0.3525], ["H", 0.3333, 0.0, 0.3525], ["H", 0.1667, 0.1667, 0.3525], ["H", 0.3333, 0.5, 0.3525], ["H", 0.5, 0.8333, 0.3525], ["H", 0.5, 0.3333, 0.3525], ["H", 0.6667, 0.6667, 0.3525], ["H", 0.8333, 0.0, 0.3525], ["H", 0.6667, 0.1667, 0.3525], ["H", 0.8333, 0.5, 0.3525], ["H", 0.0, 0.8333, 0.3525], ["H", 0.0, 0.3333, 0.3525], ["Si", 0.0001, 0.5046, 0.9998], ["Si", 0.171, 0.8385, 0.0003], ["Si", 0.004, 0.0049, 0.9992], ["Si", 0.1667, 0.3404, 0.0013], ["Si", 0.3392, 0.6708, 0.9998], ["Si", 0.3373, 0.173, 0.0003], ["Si", 0.499, 0.5016, 0.0012], ["Si", 0.6732, 0.8384, 0.9996], ["Si", 0.5042, 0.0058, 0.0008], ["Si", 0.6665, 0.3421, 0.9998], ["Si", 0.8389, 0.6721, 0.9966], ["Si", 0.836, 0.1718, 0.9995], ["C", 0.17, 0.6696, 0.0133], ["C", 0.3376, 0.0059, 0.0145], ["C", 0.169, 0.1718, 0.0133], ["C", 0.3347, 0.504, 0.0154], ["C", 0.5055, 0.8386, 0.0136], ["C", 0.501, 0.3371, 0.0152], ["C", 0.6698, 0.6701, 0.0127], ["C", 0.8365, 0.005, 0.0138], ["C", 0.6698, 0.1739, 0.0132], ["C", 0.8348, 0.5059, 0.0135], ["C", 0.0022, 0.8371, 0.0135], ["C", 0.9995, 0.3373, 0.0146], ["Si", 0.167, 0.6668, 0.0564], ["Si", 0.334, 0.0011, 0.0569], ["Si", 0.1669, 0.1672, 0.0565], ["Si", 0.3335, 0.5007, 0.0573], ["Si", 0.5011, 0.834, 0.0566], ["Si", 0.5001, 0.3337, 0.0572], ["Si", 0.6678, 0.6675, 0.0561], ["Si", 0.8338, 0.0007, 0.0565], ["Si", 0.6674, 0.1683, 0.0565], ["Si", 0.8336, 0.5015, 0.0563], ["Si", 0.9998, 0.8335, 0.0562], ["Si", 0.9996, 0.3339, 0.0569], ["C", 0.1667, 0.5, 0.0708], ["C", 0.3333, 0.8333, 0.0708], ["C", 0.1667, 1.0, 0.0708], ["C", 0.3333, 0.3333, 0.0708], ["C", 0.5, 0.6667, 0.0708], ["C", 0.5, 0.1667, 0.0708], ["C", 0.6667, 0.5, 0.0708], ["C", 0.8333, 0.8333, 0.0708], ["C", 0.6667, 1.0, 0.0708], ["C", 0.8333, 0.3333, 0.0708], ["C", 0.0, 0.6667, 0.0708], ["C", 0.0, 0.1667, 0.0708], ["Si", 0.1667, 0.5, 0.1135], ["Si", 0.3333, 0.8333, 0.1135], ["Si", 0.1667, 1.0, 0.1135], ["Si", 0.3333, 0.3333, 0.1135], ["Si", 0.5, 0.6667, 0.1135], ["Si", 0.5, 0.1667, 0.1135], ["Si", 0.6667, 0.5, 0.1135], ["Si", 0.8333, 0.8333, 0.1135], ["Si", 0.6667, 1.0, 0.1135], ["Si", 0.8333, 0.3333, 0.1135], ["Si", 0.0, 0.6667, 0.1135], ["Si", 0.0, 0.1667, 0.1135], ["C", 0.1667, 0.6667, 0.1278], ["C", 0.3333, 0.0, 0.1278], ["C", 0.1667, 0.1667, 0.1278], ["C", 0.3333, 0.5, 0.1278], ["C", 0.5, 0.8333, 0.1278], ["C", 0.5, 0.3333, 0.1278], ["C", 0.6667, 0.6667, 0.1278], ["C", 0.8333, 0.0, 0.1278], ["C", 0.6667, 0.1667, 0.1278], ["C", 0.8333, 0.5, 0.1278], ["C", 0.0, 0.8333, 0.1278], ["C", 0.0, 0.3333, 0.1278], ["Si", 0.1667, 0.6667, 0.1703], ["Si", 0.3333, 0.0, 0.1703], ["Si", 0.1667, 0.1667, 0.1703], ["Si", 0.3333, 0.5, 0.1703], ["Si", 0.5, 0.8333, 0.1703], ["Si", 0.5, 0.3333, 0.1703], ["Si", 0.6667, 0.6667, 0.1703], ["Si", 0.8333, 0.0, 0.1703], ["Si", 0.6667, 0.1667, 0.1703], ["Si", 0.8333, 0.5, 0.1703], ["Si", 0.0, 0.8333, 0.1703], ["Si", 0.0, 0.3333, 0.1703], ["C", 1.0, 0.5, 0.1844], ["C", 0.1667, 0.8333, 0.1844], ["C", 0.0, 0.0, 0.1844], ["C", 0.1667, 0.3333, 0.1844], ["C", 0.3333, 0.6667, 0.1844], ["C", 0.3333, 0.1667, 0.1844], ["C", 0.5, 0.5, 0.1844], ["C", 0.6667, 0.8333, 0.1844], ["C", 0.5, 1.0, 0.1844], ["C", 0.6667, 0.3333, 0.1844], ["C", 0.8333, 0.6667, 0.1844], ["C", 0.8333, 0.1667, 0.1844], ["Si", 1.0, 0.5, 0.2271], ["Si", 0.1667, 0.8333, 0.2271], ["Si", 0.0, 0.0, 0.2271], ["Si", 0.1667, 0.3333, 0.2271], ["Si", 0.3333, 0.6667, 0.2271], ["Si", 0.3333, 0.1667, 0.2271], ["Si", 0.5, 0.5, 0.2271], ["Si", 0.6667, 0.8333, 0.2271], ["Si", 0.5, 1.0, 0.2271], ["Si", 0.6667, 0.3333, 0.2271], ["Si", 0.8333, 0.6667, 0.2271], ["Si", 0.8333, 0.1667, 0.2271], ["C", 0.1667, 0.6667, 0.2413], ["C", 0.3333, 0.0, 0.2413], ["C", 0.1667, 0.1667, 0.2413], ["C", 0.3333, 0.5, 0.2413], ["C", 0.5, 0.8333, 0.2413], ["C", 0.5, 0.3333, 0.2413], ["C", 0.6667, 0.6667, 0.2413], ["C", 0.8333, 0.0, 0.2413], ["C", 0.6667, 0.1667, 0.2413], ["C", 0.8333, 0.5, 0.2413], ["C", 0.0, 0.8333, 0.2413], ["C", 0.0, 0.3333, 0.2413], ["H", 0.1667, 0.6667, 0.2654], ["H", 0.3333, 0.0, 0.2654], ["H", 0.1667, 0.1667, 0.2654], ["H", 0.3333, 0.5, 0.2654], ["H", 0.5, 0.8333, 0.2654], ["H", 0.5, 0.3333, 0.2654], ["H", 0.6667, 0.6667, 0.2654], ["H", 0.8333, 0.0, 0.2654], ["H", 0.6667, 0.1667, 0.2654], ["H", 0.8333, 0.5, 0.2654], ["H", 0.0, 0.8333, 0.2654], ["H", 0.0, 0.3333, 0.2654], ["O", 0.5718, 0.6766, 0.8065], ["Zr", 0.0456, 0.6792, 0.6848], ["Zr", 0.577, 0.2856, 0.8145], ["Zr", 0.1088, 0.5785, 0.849], ["Zr", 0.7916, 0.327, 0.684], ["O", 0.4944, 0.9762, 0.6558], ["N", 0.7581, 0.9883, 0.843], ["O", 0.3514, 0.1826, 0.9629], ["O", 0.377, 0.3804, 0.7119], ["N", 0.5113, 0.4431, 0.7634], ["O", 0.1568, 0.3268, 0.6534], ["Al", 0.9996, 0.1631, 0.6763], ["O", 0.385, 0.7879, 0.768], ["O", 0.8752, 0.9316, 0.906], ["Zr", 0.0154, 0.8987, 0.8018], ["Al", 0.329, 0.6898, 0.9019], ["Al", 0.5354, 0.5625, 0.8934], ["O", 0.898, 0.4991, 0.7102], ["O", 0.8428, 0.1793, 0.9621], ["Zr", 0.6361, 0.1769, 0.7491], ["O", 0.8601, 0.9187, 0.7808], ["O", 0.473, 0.4802, 0.9645], ["O", 0.5375, 0.996, 0.7209], ["O", 0.1648, 0.3626, 0.9644], ["N", 0.2678, 0.4553, 0.8007], ["Al", 0.5005, 0.814, 0.669], ["O", 0.4761, 0.1155, 0.7815], ["O", 0.3615, 0.6655, 0.9633], ["O", 0.488, 0.1979, 0.9148], ["O", 0.3794, 0.2813, 0.8195], ["O", 0.3418, 0.6665, 0.6519], ["Zr", 0.0608, 0.3022, 0.8146], ["O", 0.0295, 0.2812, 0.7669], ["Al", 0.2455, 0.6042, 0.7794], ["O", 0.057, 0.2348, 0.9103], ["N", 0.6717, 0.83, 0.6575], ["O", 0.6925, 0.6236, 0.7183], ["O", 0.0861, 0.1242, 0.8138], ["O", 0.0625, 0.5641, 0.7644], ["O", 0.1176, 0.1062, 0.7479], ["Al", 0.7814, 0.5022, 0.9376], ["O", 0.949, 0.5978, 0.8665], ["Zr", 0.3036, 0.492, 0.6865], ["Al", 0.8578, 0.8486, 0.9439], ["Al", 0.4953, 0.8222, 0.7354], ["N", 0.8704, 0.6646, 0.7971], ["O", 0.109, 0.388, 0.8578], ["O", 0.7386, 0.3616, 0.7787], ["Zr", 0.8114, 0.6343, 0.845], ["O", 0.3664, 0.3998, 0.9159], ["N", 0.8405, 0.6772, 0.9574], ["Zr", 0.0387, 0.4308, 0.7304], ["Zr", 0.3127, 0.0011, 0.9338], ["O", 0.4006, 0.4876, 0.8633], ["O", 0.5018, 0.7049, 0.9105], ["O", 0.455, 0.7167, 0.7029], ["Al", 0.226, 0.3651, 0.8857], ["O", 0.2639, 0.5137, 0.7434], ["O", 0.6532, 0.3625, 0.963], ["O", 0.9654, 0.4917, 0.6542], ["O", 0.2222, 0.9784, 0.8273], ["Al", 0.9105, 0.5165, 0.7881], ["Zr", 0.9785, 0.3401, 0.9346], ["Al", 0.8056, 0.8841, 0.8679], ["Zr", 0.5764, 0.9131, 0.9318], ["O", 0.5048, 0.9444, 0.8245], ["O", 0.6349, 0.4879, 0.9136], ["O", 0.854, 0.6826, 0.657], ["O", 0.814, 0.3707, 0.9144], ["O", 0.9622, 0.4287, 0.8156], ["O", 0.2877, 0.012, 0.7139], ["O", 0.7306, 0.077, 0.7743], ["Zr", 0.4398, 0.1057, 0.6862], ["O", 0.2941, 0.7105, 0.8659], ["O", 0.3408, 0.1555, 0.6544], ["O", 0.6473, 0.3047, 0.6528], ["O", 0.8847, 0.0115, 0.7053], ["O", 0.463, 0.4958, 0.6563], ["O", 0.1555, 0.8912, 0.7703], ["Al", 0.485, 0.3417, 0.938], ["O", 0.9843, 0.4959, 0.9627], ["O", 0.9962, 1.0, 0.9624], ["N", 0.5984, 0.2836, 0.7116], ["O", 0.206, 0.5117, 0.9141], ["Al", 0.3262, 0.4976, 0.9453], ["O", 0.691, 0.6943, 0.8721], ["Zr", 0.2832, 0.3426, 0.757], ["O", 0.0942, 0.3006, 0.705], ["Al", 0.5588, 0.4324, 0.7221], ["O", 0.618, 0.4814, 0.8291], ["O", 0.9965, 0.0145, 0.6554], ["O", 0.6944, 0.851, 0.961], ["Al", 0.6343, 0.0515, 0.8548], ["O", 0.513, 0.0066, 0.9633], ["Al", 0.6482, 0.2387, 0.8951], ["Zr", 0.901, 0.0804, 0.7484], ["O", 0.6504, 0.0614, 0.8974], ["O", 0.1894, 0.8546, 0.9643], ["O", 0.9312, 0.8573, 0.8454], ["Al", 0.0675, 0.0784, 0.9033], ["O", 0.6391, 0.8107, 0.752], ["O", 0.8524, 0.1856, 0.6571], ["O", 0.8316, 0.2341, 0.7233], ["O", 0.1643, 0.59, 0.6988], ["Al", 0.1344, 0.9569, 0.7348], ["Zr", 0.6772, 0.6491, 0.7689], ["Al", 0.2299, 0.1424, 0.8375], ["O", 0.17, 0.8224, 0.6538], ["Al", 0.4403, 0.4854, 0.8237], ["O", 0.3747, 0.8593, 0.9168], ["Zr", 0.3265, 0.9097, 0.7989], ["Zr", 0.8036, 0.8004, 0.6885], ["N", 0.6335, 0.2243, 0.8531], ["Zr", 0.651, 0.8983, 0.8029], ["O", 0.2024, 0.6957, 0.8105], ["O", 0.1868, 0.1825, 0.8722], ["O", 0.153, 0.9827, 0.9114], ["O", 0.0004, 0.8175, 0.7108]]}, "structure_after_r2scan": {"lattice_angstrom": [[9.228, 5.328, 0.0], [-9.228, 5.328, 0.0], [0.0, 0.0, 44.353]], "sites_fractional": [["Si", 0.9931, 0.4956, 0.6174], ["Si", 0.167, 0.831, 0.6175], ["Si", 0.0009, 0.0009, 0.6185], ["Si", 0.1653, 0.3312, 0.6165], ["Si", 0.3306, 0.6619, 0.6156], ["Si", 0.3328, 0.164, 0.6182], ["Si", 0.4925, 0.4972, 0.62], ["Si", 0.6703, 0.8311, 0.619], ["Si", 0.4983, 0.9935, 0.6173], ["Si", 0.6602, 0.3282, 0.6165], ["Si", 0.8338, 0.6662, 0.6191], ["Si", 0.8346, 0.1661, 0.6186], ["C", 0.1626, 0.6623, 0.6036], ["C", 0.3339, 0.9975, 0.6038], ["C", 0.1669, 0.1647, 0.6037], ["C", 0.3303, 0.4967, 0.6026], ["C", 0.5009, 0.8302, 0.6035], ["C", 0.4965, 0.3327, 0.6041], ["C", 0.6654, 0.6625, 0.6052], ["C", 0.8338, 0.0, 0.6042], ["C", 0.6657, 0.1622, 0.6043], ["C", 0.8286, 0.4978, 0.6038], ["C", 0.9999, 0.833, 0.6045], ["C", 0.9977, 0.3317, 0.6036], ["Si", 0.1655, 0.6654, 0.561], ["Si", 0.3335, 0.9995, 0.5611], ["Si", 0.1668, 0.1661, 0.5612], ["Si", 0.333, 0.4991, 0.5607], ["Si", 0.5007, 0.8331, 0.561], ["Si", 0.4992, 0.3338, 0.5614], ["Si", 0.6663, 0.6654, 0.5619], ["Si", 0.8333, 0.0001, 0.5615], ["Si", 0.6667, 0.1653, 0.5612], ["Si", 0.8321, 0.5001, 0.5612], ["Si", 0.9997, 0.8334, 0.5615], ["Si", 0.9994, 0.333, 0.561], ["C", 0.1667, 0.5, 0.547], ["C", 0.3333, 0.8333, 0.547], ["C", 0.1667, 1.0, 0.547], ["C", 0.3333, 0.3333, 0.547], ["C", 0.5, 0.6667, 0.547], ["C", 0.5, 0.1667, 0.547], ["C", 0.6667, 0.5, 0.547], ["C", 0.8333, 0.8333, 0.547], ["C", 0.6667, 1.0, 0.547], ["C", 0.8333, 0.3333, 0.547], ["C", 0.0, 0.6667, 0.547], ["C", 0.0, 0.1667, 0.547], ["Si", 0.1667, 0.5, 0.5043], ["Si", 0.3333, 0.8333, 0.5043], ["Si", 0.1667, 1.0, 0.5043], ["Si", 0.3333, 0.3333, 0.5043], ["Si", 0.5, 0.6667, 0.5043], ["Si", 0.5, 0.1667, 0.5043], ["Si", 0.6667, 0.5, 0.5043], ["Si", 0.8333, 0.8333, 0.5043], ["Si", 0.6667, 1.0, 0.5043], ["Si", 0.8333, 0.3333, 0.5043], ["Si", 0.0, 0.6667, 0.5043], ["Si", 0.0, 0.1667, 0.5043], ["C", 0.1667, 0.6667, 0.4901], ["C", 0.3333, 0.0, 0.4901], ["C", 0.1667, 0.1667, 0.4901], ["C", 0.3333, 0.5, 0.4901], ["C", 0.5, 0.8333, 0.4901], ["C", 0.5, 0.3333, 0.4901], ["C", 0.6667, 0.6667, 0.4901], ["C", 0.8333, 0.0, 0.4901], ["C", 0.6667, 0.1667, 0.4901], ["C", 0.8333, 0.5, 0.4901], ["C", 0.0, 0.8333, 0.4901], ["C", 0.0, 0.3333, 0.4901], ["Si", 0.1667, 0.6667, 0.4476], ["Si", 0.3333, 0.0, 0.4476], ["Si", 0.1667, 0.1667, 0.4476], ["Si", 0.3333, 0.5, 0.4476], ["Si", 0.5, 0.8333, 0.4476], ["Si", 0.5, 0.3333, 0.4476], ["Si", 0.6667, 0.6667, 0.4476], ["Si", 0.8333, 0.0, 0.4476], ["Si", 0.6667, 0.1667, 0.4476], ["Si", 0.8333, 0.5, 0.4476], ["Si", 0.0, 0.8333, 0.4476], ["Si", 0.0, 0.3333, 0.4476], ["C", 1.0, 0.5, 0.4335], ["C", 0.1667, 0.8333, 0.4335], ["C", 0.0, 0.0, 0.4335], ["C", 0.1667, 0.3333, 0.4335], ["C", 0.3333, 0.6667, 0.4335], ["C", 0.3333, 0.1667, 0.4335], ["C", 0.5, 0.5, 0.4335], ["C", 0.6667, 0.8333, 0.4335], ["C", 0.5, 1.0, 0.4335], ["C", 0.6667, 0.3333, 0.4335], ["C", 0.8333, 0.6667, 0.4335], ["C", 0.8333, 0.1667, 0.4335], ["Si", 1.0, 0.5, 0.3908], ["Si", 0.1667, 0.8333, 0.3908], ["Si", 0.0, 0.0, 0.3908], ["Si", 0.1667, 0.3333, 0.3908], ["Si", 0.3333, 0.6667, 0.3908], ["Si", 0.3333, 0.1667, 0.3908], ["Si", 0.5, 0.5, 0.3908], ["Si", 0.6667, 0.8333, 0.3908], ["Si", 0.5, 1.0, 0.3908], ["Si", 0.6667, 0.3333, 0.3908], ["Si", 0.8333, 0.6667, 0.3908], ["Si", 0.8333, 0.1667, 0.3908], ["C", 0.1667, 0.6667, 0.3766], ["C", 0.3333, 0.0, 0.3766], ["C", 0.1667, 0.1667, 0.3766], ["C", 0.3333, 0.5, 0.3766], ["C", 0.5, 0.8333, 0.3766], ["C", 0.5, 0.3333, 0.3766], ["C", 0.6667, 0.6667, 0.3766], ["C", 0.8333, 0.0, 0.3766], ["C", 0.6667, 0.1667, 0.3766], ["C", 0.8333, 0.5, 0.3766], ["C", 0.0, 0.8333, 0.3766], ["C", 0.0, 0.3333, 0.3766], ["H", 0.1667, 0.6667, 0.3525], ["H", 0.3333, 0.0, 0.3525], ["H", 0.1667, 0.1667, 0.3525], ["H", 0.3333, 0.5, 0.3525], ["H", 0.5, 0.8333, 0.3525], ["H", 0.5, 0.3333, 0.3525], ["H", 0.6667, 0.6667, 0.3525], ["H", 0.8333, 0.0, 0.3525], ["H", 0.6667, 0.1667, 0.3525], ["H", 0.8333, 0.5, 0.3525], ["H", 0.0, 0.8333, 0.3525], ["H", 0.0, 0.3333, 0.3525], ["Si", 0.9984, 0.5019, 0.9997], ["Si", 0.1695, 0.8361, 0.0004], ["Si", 0.0023, 0.0019, 0.9993], ["Si", 0.1658, 0.3381, 0.0014], ["Si", 0.338, 0.6681, 0.9998], ["Si", 0.3361, 0.1702, 0.0004], ["Si", 0.4976, 0.4988, 0.0014], ["Si", 0.6717, 0.8357, 0.9999], ["Si", 0.5029, 0.0031, 0.0007], ["Si", 0.6651, 0.339, 0.0002], ["Si", 0.8373, 0.669, 0.9968], ["Si", 0.8351, 0.1692, 0.9997], ["C", 0.1687, 0.6673, 0.0132], ["C", 0.3365, 0.0035, 0.0145], ["C", 0.1678, 0.1696, 0.0132], ["C", 0.3338, 0.5019, 0.0155], ["C", 0.5041, 0.8362, 0.0136], ["C", 0.4998, 0.3346, 0.0153], ["C", 0.6684, 0.6676, 0.0128], ["C", 0.8354, 0.0027, 0.0139], ["C", 0.6686, 0.1714, 0.0132], ["C", 0.8338, 0.5032, 0.0136], ["C", 0.0013, 0.8349, 0.0137], ["C", 0.9987, 0.3353, 0.0146], ["Si", 0.1668, 0.6662, 0.0563], ["Si", 0.3339, 0.0008, 0.0568], ["Si", 0.1667, 0.1668, 0.0564], ["Si", 0.3332, 0.5003, 0.0573], ["Si", 0.5008, 0.8335, 0.0566], ["Si", 0.4998, 0.3332, 0.0572], ["Si", 0.6674, 0.6669, 0.0562], ["Si", 0.8336, 0.0003, 0.0565], ["Si", 0.6672, 0.1678, 0.0564], ["Si", 0.8334, 0.5011, 0.0563], ["Si", 0.9995, 0.833, 0.0562], ["Si", 0.9994, 0.3336, 0.0569], ["C", 0.1667, 0.5, 0.0708], ["C", 0.3333, 0.8333, 0.0708], ["C", 0.1667, 1.0, 0.0708], ["C", 0.3333, 0.3333, 0.0708], ["C", 0.5, 0.6667, 0.0708], ["C", 0.5, 0.1667, 0.0708], ["C", 0.6667, 0.5, 0.0708], ["C", 0.8333, 0.8333, 0.0708], ["C", 0.6667, 1.0, 0.0708], ["C", 0.8333, 0.3333, 0.0708], ["C", 0.0, 0.6667, 0.0708], ["C", 0.0, 0.1667, 0.0708], ["Si", 0.1667, 0.5, 0.1135], ["Si", 0.3333, 0.8333, 0.1135], ["Si", 0.1667, 1.0, 0.1135], ["Si", 0.3333, 0.3333, 0.1135], ["Si", 0.5, 0.6667, 0.1135], ["Si", 0.5, 0.1667, 0.1135], ["Si", 0.6667, 0.5, 0.1135], ["Si", 0.8333, 0.8333, 0.1135], ["Si", 0.6667, 1.0, 0.1135], ["Si", 0.8333, 0.3333, 0.1135], ["Si", 0.0, 0.6667, 0.1135], ["Si", 0.0, 0.1667, 0.1135], ["C", 0.1667, 0.6667, 0.1278], ["C", 0.3333, 0.0, 0.1278], ["C", 0.1667, 0.1667, 0.1278], ["C", 0.3333, 0.5, 0.1278], ["C", 0.5, 0.8333, 0.1278], ["C", 0.5, 0.3333, 0.1278], ["C", 0.6667, 0.6667, 0.1278], ["C", 0.8333, 0.0, 0.1278], ["C", 0.6667, 0.1667, 0.1278], ["C", 0.8333, 0.5, 0.1278], ["C", 0.0, 0.8333, 0.1278], ["C", 0.0, 0.3333, 0.1278], ["Si", 0.1667, 0.6667, 0.1703], ["Si", 0.3333, 0.0, 0.1703], ["Si", 0.1667, 0.1667, 0.1703], ["Si", 0.3333, 0.5, 0.1703], ["Si", 0.5, 0.8333, 0.1703], ["Si", 0.5, 0.3333, 0.1703], ["Si", 0.6667, 0.6667, 0.1703], ["Si", 0.8333, 0.0, 0.1703], ["Si", 0.6667, 0.1667, 0.1703], ["Si", 0.8333, 0.5, 0.1703], ["Si", 0.0, 0.8333, 0.1703], ["Si", 0.0, 0.3333, 0.1703], ["C", 1.0, 0.5, 0.1844], ["C", 0.1667, 0.8333, 0.1844], ["C", 0.0, 0.0, 0.1844], ["C", 0.1667, 0.3333, 0.1844], ["C", 0.3333, 0.6667, 0.1844], ["C", 0.3333, 0.1667, 0.1844], ["C", 0.5, 0.5, 0.1844], ["C", 0.6667, 0.8333, 0.1844], ["C", 0.5, 1.0, 0.1844], ["C", 0.6667, 0.3333, 0.1844], ["C", 0.8333, 0.6667, 0.1844], ["C", 0.8333, 0.1667, 0.1844], ["Si", 1.0, 0.5, 0.2271], ["Si", 0.1667, 0.8333, 0.2271], ["Si", 0.0, 0.0, 0.2271], ["Si", 0.1667, 0.3333, 0.2271], ["Si", 0.3333, 0.6667, 0.2271], ["Si", 0.3333, 0.1667, 0.2271], ["Si", 0.5, 0.5, 0.2271], ["Si", 0.6667, 0.8333, 0.2271], ["Si", 0.5, 1.0, 0.2271], ["Si", 0.6667, 0.3333, 0.2271], ["Si", 0.8333, 0.6667, 0.2271], ["Si", 0.8333, 0.1667, 0.2271], ["C", 0.1667, 0.6667, 0.2413], ["C", 0.3333, 0.0, 0.2413], ["C", 0.1667, 0.1667, 0.2413], ["C", 0.3333, 0.5, 0.2413], ["C", 0.5, 0.8333, 0.2413], ["C", 0.5, 0.3333, 0.2413], ["C", 0.6667, 0.6667, 0.2413], ["C", 0.8333, 0.0, 0.2413], ["C", 0.6667, 0.1667, 0.2413], ["C", 0.8333, 0.5, 0.2413], ["C", 0.0, 0.8333, 0.2413], ["C", 0.0, 0.3333, 0.2413], ["H", 0.1667, 0.6667, 0.2654], ["H", 0.3333, 0.0, 0.2654], ["H", 0.1667, 0.1667, 0.2654], ["H", 0.3333, 0.5, 0.2654], ["H", 0.5, 0.8333, 0.2654], ["H", 0.5, 0.3333, 0.2654], ["H", 0.6667, 0.6667, 0.2654], ["H", 0.8333, 0.0, 0.2654], ["H", 0.6667, 0.1667, 0.2654], ["H", 0.8333, 0.5, 0.2654], ["H", 0.0, 0.8333, 0.2654], ["H", 0.0, 0.3333, 0.2654], ["O", 0.5709, 0.6651, 0.807], ["Zr", 0.046, 0.6762, 0.6849], ["Zr", 0.573, 0.2747, 0.8145], ["Zr", 0.1068, 0.5699, 0.8493], ["Zr", 0.7907, 0.3225, 0.6838], ["O", 0.4948, 0.9736, 0.6559], ["N", 0.7511, 0.9746, 0.8426], ["O", 0.3503, 0.1769, 0.963], ["O", 0.3766, 0.3752, 0.712], ["N", 0.5102, 0.4313, 0.7637], ["O", 0.1566, 0.3251, 0.6535], ["Al", 0.9978, 0.1584, 0.6763], ["O", 0.384, 0.7788, 0.7686], ["O", 0.8728, 0.9244, 0.9059], ["Zr", 0.0101, 0.8865, 0.802], ["Al", 0.3271, 0.6829, 0.9019], ["Al", 0.5326, 0.5533, 0.8939], ["O", 0.8969, 0.4941, 0.7101], ["O", 0.843, 0.1756, 0.9623], ["Zr", 0.6338, 0.1663, 0.749], ["O", 0.8609, 0.9088, 0.7794], ["O", 0.4705, 0.4745, 0.9647], ["O", 0.5371, 0.985, 0.721], ["O", 0.1638, 0.361, 0.9646], ["N", 0.2678, 0.4462, 0.8007], ["Al", 0.5007, 0.8112, 0.6696], ["O", 0.4731, 0.1056, 0.7813], ["O", 0.3617, 0.6619, 0.9634], ["O", 0.4866, 0.1912, 0.9151], ["O", 0.3756, 0.2707, 0.82], ["O", 0.3424, 0.6651, 0.6524], ["Zr", 0.0603, 0.2936, 0.8148], ["O", 0.0287, 0.2738, 0.7671], ["Al", 0.244, 0.5949, 0.7797], ["O", 0.0565, 0.2278, 0.9107], ["N", 0.6713, 0.8271, 0.6576], ["O", 0.6901, 0.6142, 0.7185], ["O", 0.0809, 0.1135, 0.8142], ["O", 0.0605, 0.5535, 0.765], ["O", 0.1204, 0.1017, 0.7472], ["Al", 0.7823, 0.4968, 0.9381], ["O", 0.9479, 0.5896, 0.8671], ["Zr", 0.3043, 0.4857, 0.686], ["Al", 0.8551, 0.8427, 0.944], ["Al", 0.4924, 0.8114, 0.7357], ["N", 0.868, 0.6528, 0.798], ["O", 0.1083, 0.3794, 0.858], ["O", 0.7366, 0.3496, 0.7793], ["Zr", 0.8074, 0.6228, 0.8458], ["O", 0.3644, 0.3923, 0.9163], ["N", 0.8386, 0.6723, 0.9576], ["Zr", 0.0381, 0.4264, 0.73], ["Zr", 0.3105, 0.9946, 0.934], ["O", 0.3986, 0.4785, 0.8637], ["O", 0.4982, 0.6951, 0.911], ["O", 0.4566, 0.7086, 0.7029], ["Al", 0.2244, 0.3565, 0.8859], ["O", 0.2615, 0.5066, 0.7437], ["O", 0.6513, 0.3583, 0.9633], ["O", 0.9663, 0.4895, 0.6544], ["O", 0.2175, 0.9674, 0.8273], ["Al", 0.908, 0.5044, 0.7884], ["Zr", 0.9777, 0.3348, 0.9349], ["Al", 0.8014, 0.8736, 0.8678], ["Zr", 0.5729, 0.9057, 0.9323], ["O", 0.5014, 0.9363, 0.8243], ["O", 0.6334, 0.4806, 0.914], ["O", 0.8515, 0.6791, 0.6571], ["O", 0.8115, 0.3631, 0.9146], ["O", 0.9617, 0.4196, 0.8162], ["O", 0.285, 0.9975, 0.7135], ["O", 0.7282, 0.0644, 0.7738], ["Zr", 0.4356, 0.0985, 0.6856], ["O", 0.2923, 0.7039, 0.8659], ["O", 0.3392, 0.1542, 0.6547], ["O", 0.6476, 0.305, 0.6531], ["O", 0.8818, 0.0063, 0.7053], ["O", 0.4633, 0.4927, 0.6562], ["O", 0.151, 0.8823, 0.7702], ["Al", 0.4849, 0.3358, 0.9386], ["O", 0.9791, 0.4904, 0.9626], ["O", 0.9925, 0.9938, 0.9626], ["N", 0.5951, 0.2736, 0.7118], ["O", 0.2048, 0.5054, 0.9142], ["Al", 0.3262, 0.4937, 0.9453], ["O", 0.6878, 0.6847, 0.8726], ["Zr", 0.2816, 0.3351, 0.7569], ["O", 0.0939, 0.2951, 0.7052], ["Al", 0.5568, 0.4231, 0.7221], ["O", 0.6142, 0.4689, 0.8301], ["O", 0.9972, 0.0128, 0.6554], ["O", 0.6921, 0.8467, 0.9613], ["Al", 0.6306, 0.0415, 0.8547], ["O", 0.511, 0.0018, 0.9633], ["Al", 0.6459, 0.2312, 0.8952], ["Zr", 0.903, 0.0756, 0.7482], ["O", 0.646, 0.0522, 0.8972], ["O", 0.1874, 0.8501, 0.9644], ["O", 0.9269, 0.8459, 0.8456], ["Al", 0.0648, 0.0706, 0.9034], ["O", 0.6308, 0.7944, 0.7532], ["O", 0.852, 0.1825, 0.6571], ["O", 0.8319, 0.2301, 0.7235], ["O", 0.165, 0.5888, 0.6993], ["Al", 0.1334, 0.9495, 0.7345], ["Zr", 0.6751, 0.638, 0.769], ["Al", 0.2256, 0.1311, 0.8376], ["O", 0.1698, 0.8211, 0.6542], ["Al", 0.4383, 0.4749, 0.8242], ["O", 0.3718, 0.8514, 0.9171], ["Zr", 0.322, 0.9002, 0.7986], ["Zr", 0.7987, 0.7931, 0.6883], ["N", 0.6314, 0.2155, 0.8531], ["Zr", 0.6437, 0.8857, 0.8025], ["O", 0.2015, 0.6867, 0.8107], ["O", 0.1844, 0.1737, 0.8723], ["O", 0.1498, 0.9745, 0.9116], ["O", 0.9962, 0.8116, 0.711]]}, "definitions": "The barrier for holes is the channel's valence edge less the insulator's, and that for electrons is the insulator's conduction edge less the channel's. By our own rule, the glass's valence edge passes over one filled level for every 20 anions, which in oxides usually puts it 0.2 to 0.7 eV under the highest, and with nitrogen can put it further. Its conduction edge passes over up to as many empty levels that are spread over fewer than ten atoms.", "run_times": ["r²SCAN and HSE06 on the channel's crystal (8 atoms): 8 s on 16 vCPUs (Intel Xeon).", "melt, quench and vibrations of the glass with PET-MAD, 6 runs (112 atoms): 887 to 1,583 s each on 4 vCPUs (AMD EPYC, Intel Xeon).", "r²SCAN relaxation of the glass in the DFT code, 6 runs (112 atoms): 114 to 957 s each on 16 vCPUs (AMD EPYC).", "levels of the glass in the DFT code, once with HSE06 and twice with dielectric-dependent PBE0, 6 runs (112 atoms): 192 to 459 s each on 16 vCPUs (AMD EPYC, Intel Xeon).", "melt and quench of the insulator on the channel with PET-MAD, 10 runs (286 atoms): 1,195 to 3,772 s each on 16 vCPUs (AMD EPYC).", "r²SCAN relaxation of the stack in the DFT code, 10 runs (382 atoms): 178 to 679 s each on 16 vCPUs (AMD EPYC, Intel Xeon)."]}